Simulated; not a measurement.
{"property": "XPS core-level shifts at a defect", "host": "β-Ga₂O₃", "formula": "Ga2O3", "space_group": "C2/m", "defect": "In on a site of Ga next to Ti on a site of Ga", "symbol": "In_Ga–Ti_Ga(+1)", "charge": 1, "series": ["Core-level shifts of In in β-Ga₂O₃", "Core-level shifts of Ti in β-Ga₂O₃", "Core-level shifts of the host's atoms around a guest on a site of Ga next to Ti on a site of Ga in β-Ga₂O₃"], "method": "Every value is calculated by DFT, and not measured, in the plane-wave PAW program VASP 6.6.1. The cell has 170 sites, on a lattice from r²SCAN in our DFT code, with one mean-value k-point, a cutoff of 410 eV, a finer grid for the density than usual and the PAW files Ga_d_GW, In_d, O and Ti_sv. The start is the lowest state of this charge in an earlier search of many sites, shapes and spins, in r²SCAN and HSE06. Its relaxation is in the meta-GGA r²SCAN, as a closed shell. That state's bonds, charges and core levels are used to choose at most three atoms, within 5.5 Å of the defect. On that structure, r²SCAN, the screened hybrid HSE06 and the GGA PBEsol give each one's binding energy as the difference of two total energies (ΔSCF), without and with a whole core hole. Its electron leaves the cell, the valence electrons relax, and the atoms and the other core electrons are held. The hole has no spin, and there is no spin–orbit coupling. Such an energy holds a constant of the PAW file, so only its shift is given, from a reference in the same supercell. Our own code aligns each cell with the perfect one by its far atoms' core levels, and takes out the potential of a charged defect's images, as Kumagai and Oba's point charges (Phys. Rev. B 89, 195205) in the crystal's calculated static permittivity. Bader charges are from critic2, with the smooth valence density summed in the whole density's basins, so they can differ from all-electron ones. The warm-ups start from neutral atoms' density, which in a charged cell draws a harmless warning from VASP's mixer (BRMIX).", "definitions": "A positive shift is to a higher binding energy. It's that between two peaks of one sample, with one Fermi level, in the limit of few defects. A defect that moves the Fermi level also moves all the peaks together, which isn't counted. A charged defect's own potential is counted, with no screening by free carriers or by a nearby defect of the other sign. The initial-state part is from the Kohn–Sham core level in the ground state, and the screening part is the rest, which is negative where the electrons screen the hole better than at the reference. The final state is the one that an SCF with a closed shell reached, and there are no satellites, widths or intensities. Few atoms lie beside a dilute defect, so a shift doesn't show that its peak could be seen. A small v is a vacancy.", "lab_check": "This method missed its lab check, whose mark was a mean miss of 25%. On 36 shifts of a host's atom with one or two known bonds changed, r²SCAN's mean miss was 0.63 eV, or 56% of the measured shifts' mean size (59% in HSE06 and 52% in PBEsol). Of the 34 that were measured at 0.3 eV or more, it gave 33 the right sign and 1 almost no shift, but it gave the smaller shift of Si–H in silicon the wrong sign. All are lines of O, C, Si, Ge or As, so no metal's line was checked, and none was measured at a lone defect in a bulk crystal. They are of the same bond at a surface, at an interface or in a film, where its strain, screening and charge differ. Our shift was too large in 13 of the 14 where our defect was charged (mostly O–H), and too small in 15 of the 22 where it was neutral. On 6 shifts between two forms of a guest, mostly in heavily doped or implanted samples, r²SCAN's mean miss was 2.55 eV (89%), with every sign right. Most of that miss is from two shifts in SiO₂ between forms of opposite charge, which it made about 2.5 times too large.", "known_error": "In our tests in r²SCAN, a cell about twice as large moved 35 shifts at 16 charged defects by a mean 0.02 eV (1.5% of their mean size) and at most 0.08, and 12 shifts at 6 neutral ones by a mean 0.04 eV (6%) and at most 0.15, at a deep defect in silicon. A cutoff of 600 eV with harder PAW files for the light elements moved 20 shifts by a mean 0.01 eV (0.7%). Like atoms' core levels in the perfect cells differ by up to 0.04 eV, and mostly by under 0.01, so a shift of under 0.1 eV means little. Searching 61 defects again, with three times the random moves, found a lower state at 7 of their 183 stable charges (4%).", "lines": [{"line": "In 3d", "atom": "In1", "which": "the defect's own In", "neighbours_in_r²SCAN": "6 O at 2.06 to 2.22 Å", "Bader_charge_in_r²SCAN_e": 1.98, "against": "the line of In_Ga(0) in the same crystal", "shift_eV": {"r²SCAN": 0.51, "HSE06": 0.52, "PBEsol": 0.49}, "agreement_between_methods": "The three methods agree on the sign. They span 0.03 eV, or 6% of their mean size.", "parts_in_r²SCAN_eV": {"initial_state": 0.54, "screening": -0.03}, "alignment_and_images_included_in_r²SCAN_eV": 0.32, "reference_sites_in_r²SCAN": [{"neighbours": "6 O at 2.07 to 2.20 Å", "Bader_charge_e": 1.97}]}, {"line": "Ti 2p", "atom": "Ti2", "which": "the defect's own Ti", "neighbours_in_r²SCAN": "6 O at 1.87 to 2.09 Å", "Bader_charge_in_r²SCAN_e": 2.35, "against": "the line of Ti_Ga(+1) in the same crystal", "note": "With the hole the lowest empty level lies only 0.19 eV in PBEsol above the highest filled one, at this k-point. So some charge may have fallen towards that hole, or another final state may lie close by, and this shift is less sure. With the hole in the reference the lowest empty level lies only 0.13 eV in PBEsol above the highest filled one, at this k-point. So some charge may have fallen towards that hole, or another final state may lie close by, and this shift is less sure.", "shift_eV": {"r²SCAN": -0.03, "PBEsol": -0.03}, "no_value": {"HSE06": "A run crashed, or passed its limit of time or memory."}, "agreement_between_methods": "The two methods agree that it's within 0.1 eV of zero. They span 0.00 eV.", "parts_in_r²SCAN_eV": {"initial_state": -0.04, "screening": 0.01}, "alignment_and_images_included_in_r²SCAN_eV": 0.07, "reference_sites_in_r²SCAN": [{"neighbours": "6 O at 1.88 to 2.10 Å", "Bader_charge_e": 2.35}]}, {"line": "O 1s", "atom": "O3", "which": "the O whose bonds the defect changes most, or one of several such, which is on or near a site of its own, 1.9 Å from the nearest part of the defect", "neighbours_in_r²SCAN": "1 Ga at 1.87 Å, 1 Ti at 1.87 Å and 1 In at 2.16 Å", "Bader_charge_in_r²SCAN_e": -1.23, "against": "the line of O on the same kind of site in the perfect crystal", "shift_eV": {"r²SCAN": 0.64, "HSE06": 0.69, "PBEsol": 0.59}, "shift_from_the_mean_line_of_all_its_sites_eV": {"r²SCAN": 0.42, "HSE06": 0.46, "PBEsol": 0.37}, "agreement_between_methods": "The three methods agree on the sign. They span 0.10 eV, or 16% of their mean size.", "parts_in_r²SCAN_eV": {"initial_state": 0.95, "screening": -0.31}, "alignment_and_images_included_in_r²SCAN_eV": 0.4, "reference_sites_in_r²SCAN": [{"share": 0.33, "neighbours": "4 Ga at 1.87 to 2.08 Å", "Bader_charge_e": -1.31, "shift_from_the_mean_eV": 0.1}, {"share": 0.33, "neighbours": "3 Ga at 1.84 to 1.94 Å", "Bader_charge_e": -1.3, "shift_from_the_mean_eV": 0.12}, {"is_this_atom's": true, "share": 0.33, "neighbours": "3 Ga at 1.84 to 1.94 Å", "Bader_charge_e": -1.3, "shift_from_the_mean_eV": -0.22}]}], "structure_in_r²SCAN": {"shape": "One In lies on a 6-fold site of Ga, with 6 O at 2.06 to 2.22 Å. One Ti lies on a 6-fold site of Ga, with 6 O at 1.87 to 2.09 Å. Those two atoms are 3.13 Å apart. The site of Ga that holds In is of kind 2 of 2, which has 6 O at 1.94 to 2.07 Å in the perfect crystal. The site of Ga that holds Ti is of kind 2 of 2, which has 6 O at 1.94 to 2.07 Å in the perfect crystal.", "largest_force_eV_per_Å": 0.03, "nearest_and_most_shifted_atoms": {"columns": "atom, x, y and z (Å from the defect's middle), Bader charge (e), and initial-state shift (eV; Ga 2p, In 3d, O 1s and Ti 2p) from its own site in the perfect crystal, or for one of the defect's own atoms from its reference", "rows": ["In1 -0.004 -1.562 0.019 +1.98 +0.54", "Ti2 0.005 1.563 -0.018 +2.35 -0.04", "O3 0.374 0.172 -1.215 -1.23 +0.95", "O4 0.323 3.038 -1.138 -1.23 +0.97", "O5 -1.905 1.507 -0.300 -1.26 +0.83", "O6 1.906 1.531 0.688 -1.30 +0.44", "O7 -2.035 -1.521 -0.351 -1.29 +0.26", "O8 -0.159 3.037 1.431 -1.31 +0.44", "O9 0.430 -3.202 -1.195 -1.29 +0.23", "O10 -0.139 0.110 1.474 -1.30 +0.44", "O11 1.998 -1.507 0.768 -1.30 +0.33", "O12 -0.133 -3.154 1.494 -1.30 +0.27", "Ga13 0.002 4.613 0.068 +2.00 +0.46", "Ga14 0.020 -4.636 0.040 +2.00 +0.20", "Ga15 1.758 3.046 2.131 +2.00 +0.35", "Ga16 1.758 -3.081 2.158 +2.00 +0.28", "Ga17 -0.110 3.047 -2.961 +1.92 +0.54", "O18 -1.085 -1.541 -3.136 -1.29 +0.50", "Ga19 -2.924 3.056 -0.586 +1.91 +0.46", "Ga20 -0.119 0.006 -3.006 +1.92 +0.55"]}, "references": {"In_Ga(0)": "One In lies on a 6-fold site of Ga, with 6 O at 2.07 to 2.20 Å. The site of Ga that holds In is of kind 2 of 2, which has 6 O at 1.94 to 2.07 Å in the perfect crystal.", "Ti_Ga(+1)": "One Ti lies on a 6-fold site of Ga, with 6 O at 1.88 to 2.10 Å. The site of Ga that holds Ti is of kind 2 of 2, which has 6 O at 1.94 to 2.08 Å in the perfect crystal."}, "primitive_cell_Å": ["0.0000 3.0398 0.0000", "-1.3888 0.0000 5.6410", "6.1283 -1.5199 0.0022"], "supercell_matrix": [[-2, -2, -1], [-4, 1, 0], [1, -1, -2]], "nearest_image_Å": 12.6}, "run_times": ["r²SCAN relaxation in VASP, with core levels and a triplet's single point, 3 runs (170 atoms): 1,558 to 2,274 s each on 16 vCPUs (AMD EPYC, Intel Xeon).", "r²SCAN relaxation of the perfect cell in VASP, with core levels (170 atoms): 1,010 s on 16 vCPUs (AMD EPYC).", "r²SCAN single point in VASP, and its Bader charges in critic2, 4 runs (170 atoms): 614 to 970 s each on 16 vCPUs (AMD EPYC).", "r²SCAN single points without a core hole and with each, in VASP, from a semilocal warm-up, 4 runs (170 atoms): 1,236 to 2,699 s each on 16 vCPUs (AMD EPYC, Intel Xeon).", "HSE06 single point without a core hole, in VASP, from a semilocal warm-up, 4 runs (170 atoms): 2,408 to 5,589 s each on 16 vCPUs (AMD EPYC, Intel Xeon).", "HSE06 single point with a core hole, in VASP, from a semilocal warm-up, 6 runs (170 atoms): 2,647 to 3,820 s each on 16 vCPUs (AMD EPYC, Intel Xeon).", "PBEsol single points without a core hole and with each, in VASP, from a semilocal warm-up, 4 runs (170 atoms): 742 to 1,947 s each on 16 vCPUs (AMD EPYC, Intel Xeon).", "PBEsol single point without a core hole, in VASP, from a semilocal warm-up (170 atoms): 371 s on 16 vCPUs (AMD EPYC).", "HSE06 single point in VASP, with no result as it passed its time limit: 25,204 s on 16 vCPUs (Intel Xeon)."]}